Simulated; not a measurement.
{"formula": "SbTeI", "space_group": "C2/m", "property": "an insulator's quasiparticle gap, with spin–orbit coupling", "method": {"name": "G₀W₀ with spin–orbit coupling, starting from the crystal as relaxed in r²SCAN+rVV10", "program": "dft", "run_in": "G₀W₀ with spin–orbit coupling", "as_run": ["G₀W₀ from r²SCAN, by the DFT code, on the structure that r²SCAN+rVV10 relaxed in the DFT code, with the screening's full dependence on frequency and without phonons. Each band edge is then moved as spin–orbit coupling moves it in r²SCAN."], "by_quantity": ["band gap, least direct gap: G₀W₀ from r²SCAN, plus r²SCAN's shift by spin–orbit coupling"], "in_general": "One step of many-body perturbation theory corrects the band edges, usually r²SCAN's. With elements beyond Ni, each then moves as spin–orbit coupling moves it in r²SCAN. Excitons and phonons are left out. On 23 heavy-atom crystals it missed measured gaps by 0.2 eV on average and 0.9 at worst, mostly too wide. Beyond those, CsF's was 0.8 too narrow. Copper's filled d levels make gaps about 1 eV too narrow, probably partly because our basis is incomplete. The DFT code calculates the quasiparticle levels, and r²SCAN's with and without the coupling. Our own scripts extrapolate the first in plane waves and k-points, interpolate them onto the crystal's denser bands, and add the coupling's effect.", "caveats": ["No parameter was fitted to measurement, but r²SCAN is G₀W₀'s usual start here because it came nearest to measured gaps in tests, which may have included this crystal.", "It is sometimes given in P-1, a subgroup of this structure's C2/m."]}, "notes": ["G₀W₀ from r²SCAN, by the DFT code, on the structure that r²SCAN+rVV10 relaxed in the DFT code, with the screening's full dependence on frequency and without phonons. Each band edge is then moved as spin–orbit coupling moves it in r²SCAN."], "caution": "Some of these results are doubtful; see the notes after them.", "structure": {"cell": {"a": 13.865, "b": 4.25, "c": 9.355, "beta": 129.02}, "sites": [["Sb", "4i", 0.1322, 0, 0.2553], ["Te", "4i", 0.1761, 0, 0.5955], ["I", "4i", 0.4193, 0, 0.1359]], "relaxed_in": "r²SCAN+rVV10", "starting_structure": "a measured one from the Crystallography Open Database"}, "values": {"band_gap_by_G₀W₀_plus_r²SCAN's_shift_by_spin–orbit_coupling_in_eV": 1.28, "least_direct_gap_by_G₀W₀_plus_r²SCAN's_shift_by_spin–orbit_coupling_in_eV": 1.6, "excess_of_the_least_direct_gap_over_the_band_gap_by_G₀W₀_plus_r²SCAN's_shift_by_spin–orbit_coupling_in_eV": 0.32}, "notes_on_the_results": {"notes": ["Band gap in G₀W₀, with spin–orbit coupling: 1.28 eV, indirect, from a point near k = (0.01, 0.12, −0.01) to the zone-boundary point k = (0, 0, 0.5). The least direct gap is 1.60 eV, at a point near k = (0.37, 0, 0.34). Here k is in the reciprocal axes of the conventional cell. Without the coupling the band gap is 1.39 eV. The steps and the error that follow are of that gap.", "In r²SCAN without rVV10, G₀W₀'s two edge states lie 0.94 eV apart. With bare exact exchange in place of r²SCAN's exchange and correlation they would lie 5.0 eV apart, so screening takes back 3.6 eV. The quasiparticles' weights Z are 0.76 at the top and 0.77 at the bottom.", "Convergence: 80 k-points, with the screening and the empty bands cut off at 100 eV, give an unconverged 1.32 eV. Extrapolating the mesh, from 24 and 80 points, changes that by 0.00 eV. Extrapolating the basis, by runs with harder PAW files and cutoffs of up to 260 eV on a coarser mesh, and by a remainder that is fitted to higher cutoffs in small cells, changes it by +0.06 eV. An edge lies between the mesh's points, where the correction is interpolated. The numerical error is about ±0.07 eV, mostly from the basis."], "on_the_method": {"caveats": ["An edge lies between the mesh's points, where the correction is interpolated. The numerical error is about ±0.07 eV, mostly from the basis."], "uncertainty_of_the_calculation": {"band gap": "0.07 eV"}}}, "run_times": {"this_calculation": ["G₀W₀@r²SCAN quasiparticle energies with their ground state, 4 runs (6 atoms): from 35 s (3 k-points, 534 bands, 100 eV screening cutoff) to 8.6 min (24 k-points, 534 bands, 100 eV screening cutoff) on 4 vCPUs (Intel Xeon), summing to 13 min.", "G₀W₀@r²SCAN quasiparticle energies with their ground state (6 atoms, 80 k-points, 534 bands, 100 eV screening cutoff): 10 min on 60 vCPUs (AMD EPYC).", "G₀W₀@r²SCAN quasiparticle energies with their ground state (6 atoms, 3 k-points, 2,093 bands, 260 eV screening cutoff): 1.7 min on 16 vCPUs (AMD EPYC).", "r²SCAN+rVV10 single point with band energies, 2 runs (6 atoms, 120 k-points): 27 s (bands at 5 k-points) and 36 s (bands at 28 k-points) on 4 vCPUs (Intel Xeon).", "r²SCAN single point, 2 runs (6 atoms): 11 s (48 k-points) and 19 s (200 k-points) on 4 vCPUs (Intel Xeon).", "r²SCAN single point with band energies, 5 runs (6 atoms, 48 k-points): from 8 s (bands at 5 k-points) to 25 s (bands at 88 k-points) on 4 vCPUs (Intel Xeon), summing to 71 s.", "r²SCAN+SOC single point with band energies (6 atoms, 48 k-points, with a search for the band edges over many further k-points): 2.2 min on 16 vCPUs (AMD EPYC).", "Together these used 12 vCPU-hours."]}}